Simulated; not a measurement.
{"formula": "Ca2Mn2C2N", "space_group": "C2/m", "property": "plasma frequency and Fermi velocity", "method": {"name": "r²SCAN", "program": "The DFT code and BoltzTraP2 26.3.1", "known_error": "In our tests on 28 metals, its plasma frequencies missed the measured ones by 13% in the median and were mostly too high, most of all in the magnets Fe and FeSn, at 1.7 and 2.6 times the measured."}, "notes": ["BoltzTraP2 interpolated the bands from 853 irreducible k-points. The sums over the Fermi surface are at 300 K, without spin–orbit coupling. The plasma frequency is Drude's, unscreened. All electrons are taken to have one mean free path λ, which isn't calculated. Correlations that make electrons heavier are left out.", "These are the figures of the magnetic order that is given, and can change much with that order.", "The remaining notes are on the crystal's structure and ground state.", "r²SCAN can give a metal moments that are too large, or that the real one lacks, and can choose the wrong order."], "caution": "Some of these results are doubtful; see the notes after them.", "structure": {"cell": {"a": 10.396, "b": 3.359, "c": 6.237, "beta": 123.46}, "sites": [["Ca", "4i", 0.4338, 0, 0.6759], ["Mn", "4i", 0.1988, 0, 0.0822], ["C", "4i", 0.2024, 0, 0.7629], ["N", "2a", 0, 0, 0]], "relaxed_in": "r²SCAN", "starting_structure": "a calculated one from the Alexandria database"}, "values": {"plasma_frequency_eV": 2.59, "rms_fermi_velocity_1e5_m_per_s": 3.9, "resistivity_times_mean_free_path_1e-16_ohm_m2": 31.2, "lowest_plasma_frequency_eV": 0.83, "highest_plasma_frequency_eV": 4.24, "resistivity_times_mean_free_path_along_best_axis_1e-16_ohm_m2": 12.5, "resistivity_times_mean_free_path_along_worst_axis_1e-16_ohm_m2": 185}, "ground_state": {"method": "r²SCAN", "program": "dft", "energy_above_hull_meV_per_atom": 63, "magnetic_order": "antiferromagnetic"}, "notes_on_the_results": {"notes": ["The plasma frequency is 4.24 eV along b, 1.21 at 10° from the normal to the ab plane and 0.83 at 10° from a, with a root mean square of 2.59. On their own k-mesh, these sums have 0.22 states per eV and atom at the Fermi level.", "The resistivity times λ is 12.5 × 10⁻¹⁶ Ω m² along b, 94.1 at 15° from the normal to the ab plane and 185 at 15° from a, with a harmonic mean of 31.2.", "Its free electrons move almost only along one direction. Such a metal often opens a gap by a Peierls distortion, which needs a larger cell or less symmetry than the relaxation allows."]}, "run_times": {"this_property": ["r²SCAN single point with band energies, 6 runs (14 atoms, 540 k-points, spin-polarised): from 26 s (bands at 426 k-points) to 42 s (bands at 326 k-points) on 16 vCPUs (AMD EPYC), summing to 3.5 min.", "BoltzTraP2, band interpolation and Boltzmann transport, 3 runs (14 atoms, 10 bands): from 4 s (121 irreducible k-points) to 5 s (853 irreducible k-points) on 4 vCPUs (AMD EPYC), summing to 13 s.", "Together these used 57 vCPU-minutes."]}}